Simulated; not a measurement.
{"formula": "Mg2Pd5SnSi2", "space_group": "P4/mbm", "property": "electric field gradients and quadrupole couplings", "method": {"name": "r²SCAN", "program": "our DFT code", "known_error": "In our tests on 74 crystals, 83 quadrupole couplings of various elements lay typically 10% from the measured ones, and within 25% four times in five, though small ones can be far off."}, "notes": ["The gradients are for atoms at rest. Vzz is the tensor's principal value of largest size. A coupling is the size of eQVzz/h, for the isotope's tabulated quadrupole moment Q (Stone, IAEA, INDC(NDS)-0833, 2021). A site's number counts its element's sites in the structure's order.", "Spin–orbit coupling is left out, which can move the gradients at and beside Sn. In our tests it moved some heavy elements' by next to nothing, and Bi's in Bi₂Se₃ by over half."], "caution": "Some of these results are doubtful; see the notes after them.", "values": {"sites": {"Mg": {"Vzz_1e21_V_per_m2": 1.0, "asymmetry": 0.93, "Vzz_axis": "at right angles to c", "isotope": "25Mg", "quadrupole_coupling_size_MHz": 4.83, "highest_NQR_line_MHz": 1.29}, "Pd1": {"Vzz_1e21_V_per_m2": 3.24, "asymmetry": 0.35, "isotope": "105Pd", "quadrupole_coupling_size_MHz": 51.6, "highest_NQR_line_MHz": 15.1}, "Pd2": {"Vzz_1e21_V_per_m2": 4.49, "asymmetry": 0.51, "isotope": "105Pd", "quadrupole_coupling_size_MHz": 71.7, "highest_NQR_line_MHz": 20.6}, "Sn": {"Vzz_1e21_V_per_m2": 2.46, "asymmetry": 0.0}, "Si": {"Vzz_1e21_V_per_m2": -1.91, "asymmetry": 0.0}}}, "structure": {"cell": {"a": 9.661, "c": 3.496}, "sites": [["Mg", "4g", 0.1717, 0.6717, 0], ["Pd", "2c", 0, 0.5, 0.5], ["Pd", "8j", 0.0752, 0.2104, 0.5], ["Sn", "2a", 0, 0, 0], ["Si", "4g", 0.3742, 0.8742, 0]], "relaxed_in": "r²SCAN", "starting_structure": "a calculated one from the Alexandria database"}, "ground_state": {"method": "r²SCAN", "program": "our DFT code", "energy_above_hull_meV_per_atom": 69, "magnetic_order": "none"}, "notes_on_the_results": {"notes": ["The gradient at Pd1 and Pd2 is what is left of large parts that cancel. In our repeats of gradients over 0.3 × 10²¹ V/m² that passed our other checks, our DFT code's and VASP's sizes differed by over a quarter at 3 of 36 sites of Pd and 12 of 55 of Pt.", "At Pd1, Pd2, Sn and Si, a coarser mesh of k-points may change the gradient by up to a quarter, or by 0.04 × 10²¹ V/m² where it is small.", "Where the asymmetry is near 1, Vzz's sign and axis say little."]}, "run_times": {"this_property": ["Our DFT code, r²SCAN single point with electric field gradients, 2 runs (20 atoms): 16 s (288 k-points) and 39 s (576 k-points) on 16 vCPUs (Intel Xeon)."]}}